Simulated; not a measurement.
{"formula": "BiInO3", "space_group": "Pcca", "property": "band gap", "method": {"name": "HSE06, without phonons or spin–orbit coupling, but for the values that name the coupling", "program": "dft", "known_error": "In our tests on 31 oxides and halides of Zn, Cd, Ga, In, Ge, Sn or Sb, HSE06's gap was nearly always narrower than the measured one, by 0.55 eV on average."}, "notes": ["The change that spin–orbit coupling makes to the gap is from HSE06 made self-consistent with it.", "Coordinates of k are in the reciprocal axes of the conventional cell."], "structure": {"cell": {"a": 5.505, "b": 5.458, "c": 10.388}, "sites": [["Bi", "4d", 0.25, 0, 0.1107], ["In", "4e", 0.25, 0.5, 0.3727], ["O", "4c", 0, 0.3342, 0.25], ["O", "8f", 0.059, 0.2286, 0.9669]], "relaxed_in": "r²SCAN", "starting_structure": "a calculated one from the Alexandria database"}, "values": {"band_gap_eV": 2.55, "gap_type": "direct", "valence_top_at": "zone-boundary point k = (0, 0.5, 0)", "conduction_bottom_at": "zone-boundary point k = (0, 0.5, 0)", "least_direct_gap_eV": 2.55, "band_gap_with_spin_orbit_eV": 2.42, "least_direct_gap_with_spin_orbit_eV": 2.42}, "ground_state": {"method": "r²SCAN", "program": "dft", "energy_above_hull_meV_per_atom": 70, "band_gap_eV": 1.86, "band_gap_with_spin_orbit_eV": 1.74, "magnetic_order": "none"}, "notes_on_the_results": {"notes": ["The remaining notes are on the crystal's structure and ground state.", "Another structure of this formula, one from the Materials Project in space group Pna2_1, lies 42 meV per atom below the crystal."]}, "run_times": {"this_property": ["HSE06 single point with band energies, 2 runs (20 atoms, bands at 1 k-point): 13 s (18 k-points) and 27 s (32 k-points) on 16 vCPUs (AMD EPYC).", "HSE06+SOC single point with band energies (20 atoms, 18 k-points, bands at 1 k-point): 60 s on 32 vCPUs (AMD EPYC).", "Together these used 43 vCPU-minutes."]}}